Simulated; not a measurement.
{"formula": "Zn2P2O7", "space_group": "C2/m", "property": "point defect", "of": {"defect": "interstitial Zn"}, "method": {"name": "r²SCAN supercell at one k-point, searched from several starting structures in PBEsol, relaxed in VASP, given its energies by single points in our DFT code, corrected for its size, and set against HSE06's band edges", "program": "VASP 6.6.1 for the supercells' structures, with our DFT code for their energies, our DFT code for the band edges and the permittivity, and pydefect 0.10.1 for the correction", "known_error": "This sort of defect wasn't checked systematically, but donors' levels deeper than 0.1 eV were 0.4 eV from measured ones on average, and anion vacancies' 0.6 eV; formation energies were 0.5 eV off for Schottky and Frenkel pairs, nearly all in halides, and a like calculation of neutral oxygen vacancies was 0.8 eV off. All those tests but the oxygen vacancies' had VASP's energies for the supercells, and not our DFT code's. The cells weren't relaxed again in our DFT code, which would usually change the energies only slightly. A capture's relaxation and emission peak are more sensitive to that."}, "notes": ["Charges from +2 to 0 were calculated, in a supercell of 88 atoms whose images lie 9.7 Å apart. There, at one k-point, VASP relaxed six defect structures with PBEsol, and then, with r²SCAN, the best at each charge that the defect held. A relaxation stops, often at its first step in the second functional, once it is predicted to gain under 4 meV more in the first or 8 meV in the second, and that gain is counted. One that runs out of steps may have up to 50 meV left. The size correction (after Kumagai and Oba) uses a static permittivity of 8 to 27 by axis.", "The remaining notes are on the crystal's structure and ground state.", "A real form can lie above another if it is made at high pressure or temperature. DFT can also misrank two forms, as r²SCAN puts rutile above anatase, and hcp Co above bcc.", "The gap in r²SCAN is typically 20 to 30% too narrow, by our tests."], "caution": "Some of these results are doubtful; see the notes after them.", "values": {"host_band_gap_eV": 5.93, "stable_charges": [2, 0], "further_charges_may_be_stable": true, "transition_levels": [{"charges": "+2/0", "above_valence_band_eV": 4.34, "below_conduction_band_eV": 1.59}], "formation_energy_with_fermi_level_at_valence_band_top_eV": {"+2": -4.55, "+1": 0.08, "0": 4.13}, "formation_energy_with_fermi_level_in_mid_gap_eV": 1.38, "growth_for_these_energies": {"favours_the_defect": "most", "chemical_potentials_from_elements_at_0_K_eV": {"Zn": -0.58}, "in_equilibrium_with": ["solid Zn₃(PO₄)₂ from the Materials Project", "solid ZnP₂ from the Materials Project"]}, "opposite_growth": {"chemical_potentials_from_elements_at_0_K_eV": {"Zn": -2.89}, "in_equilibrium_with": ["O₂ gas at 1000 K and 1 bar", "solid ZnP₂O₆ from the Materials Project"], "adds_to_formation_energy_eV": 2.31}, "capture_of_a_carrier": {"charge_before": 0, "captures": "hole", "zero_phonon_line_eV": 4.05, "relaxation_energy_eV": 1.49, "mean_phonon_energy_meV": 57, "huang_rhys_factor": 26.1, "classical_barrier_to_nonradiative_capture_eV": 1.1, "emission_peak_if_radiative_eV": 2.56, "emission_width_at_300_K_eV": 0.77}}, "structure": {"cell": {"a": 6.563, "b": 8.263, "c": 4.513, "beta": 104.86}, "sites": [["Zn", "4g", 0, 0.3094, 0], ["P", "4i", 0.2157, 0, 0.4071], ["O", "2c", 0, 0, 0.5], ["O", "4i", 0.382, 0, 0.7136], ["O", "8j", 0.2224, 0.153, 0.222]], "relaxed_in": "r²SCAN", "starting_structure": "a calculated one from the Materials Project"}, "ground_state": {"method": "r²SCAN", "program": "our DFT code", "energy_above_hull_meV_per_atom": 10, "magnetic_order": "none"}, "notes_on_the_results": {"notes": ["Aligned by the mean electrostatic potential, HSE06's valence-band top lies 0.95 eV below r²SCAN's, and its conduction-band bottom 0.44 eV above r²SCAN's, whose gap is 4.54 eV with the supercell's settings. Unless it is said below, a deep level stays put while those edges move, so its depth changes by that edge's shift.", "The formation energies and levels are from single points in our DFT code with r²SCAN, at the same k-point, on the structures that VASP relaxed: the perfect cell's and the defect's at charges of +2, +1 and 0. The elements' energies are our DFT code's too, as the chemical potentials are. The structures, the spins, the orbitals that decide which states count and the relaxation that follows a capture are VASP's. So are r²SCAN's own gap and band edges above, and the energy by which the perfect crystal traps a carrier, which therefore compares only roughly with the energies here.", "The level (+2/0) takes more than one electron at once (negative U), and there the charge +1 lies 0.29 eV higher.", "At a charge of +2, it has 6 O at 1.99 to 2.21 Å, and 3 O atoms have moved 0.6 to 0.7 Å off their sites. At a charge of 0, it has 3 O at 2.09 to 2.34 Å and 1 Zn at 2.23 Å, and 2 O atoms have moved 0.9 to 1.1 Å away from it.", "At a charge of 0 the defect can capture a hole from the valence-band top, which frees 4.05 eV. The atoms then move, by 5.0 amu^½ Å in mass-weighted distance, and give 1.49 eV to phonons, so the emission peaks at 2.56 eV. Of that relaxation, 0.48 eV is the correction for the cell's size, mostly for the ions' polarisation beyond it. The motion and its forces are only those within the cell. By the forces that set off that motion, the phonons' mean energy is 57 meV, and so the Huang–Rhys factor is 26. That makes the band 0.69 eV wide at half its height in the cold, and 0.77 eV at 300 K. The two states' parabolas cross 1.1 eV up, which is the classical barrier to capture without light. Any error in HSE06's gap passes into these energies. This capture is at the level (+1/0), 4.05 eV above the valence-band top and 1.88 eV below the conduction-band bottom. That isn't among the levels above, since the state at a charge of +1 misses being stable by 0.29 eV where it comes nearest. In that state, with one unpaired electron and 60% of the atoms' spin on two Zn, it has 5 O at 2.04 to 2.33 Å and 1 Zn at 2.40 Å. Stiff modes rule the phonons' mean energy, so the Huang–Rhys factor is a lower bound. The hole is taken from its band's edge, though by this method it first traps itself in this crystal, by 0.65 eV, which would lower the zero-phonon line by as much. In our tests in GaN, this method's emission peaks were 0.15 to 0.9 eV too low.", "No run was made at a negative charge, since the search stops where PBEsol shows no level of the defect's own for more electrons, so such a state isn't ruled out.", "O₂ is taken as no richer than at 1000 K and 1 bar, and all else is at 0 K. With the Fermi level less than 2.27 eV above the valence-band top its energy is below zero, so it would form until it had pushed the Fermi level back.", "Each charge's spin was chosen in PBEsol, at a k-point that splits degenerate levels, so a higher one may be the true one. Only a few of its possible places were calculated, so a lower one may have been missed. Only the nearest neighbours are listed, so longer bonds may be left out. HSE06 often makes so wide a gap too narrow, by a few tenths of an eV or, in the widest, by over 2 eV, so levels may lie further from one edge or both than is given, and one just inside the true gap may be missed. The edges' error also passes into the formation energies of charged states, and of those with a shallow or localised carrier.", "The remaining notes are on the crystal's structure and ground state.", "The crystal lies 10 meV per atom above another structure of this formula, one from the Materials Project in space group Pbcm."]}, "run_times": {"this_property": ["Our DFT code, r²SCAN single point, 5 runs: from 6 s (11 atoms, 80 k-points) to 2.1 min (89 atoms, 1 k-point, spin-polarised, charged cell) on 4 vCPUs (Intel Xeon), summing to 4.9 min.", "Our DFT code, HSE06 single point with band energies (11 atoms, 48 k-points, bands at 1 k-point): 12 s on 16 vCPUs (Intel Xeon).", "Our DFT code, r²SCAN single point with band energies (11 atoms, 192 k-points, bands at 4 k-points): 8 s on 4 vCPUs (Intel Xeon).", "Our DFT code, r²SCAN DFPT Γ-point phonons, permittivity and Born charges with their ground state (11 atoms, 80 k-points): 1.7 min on 16 vCPUs (Intel Xeon).", "pydefect, finite-size charge corrections, 8 runs: 2 to 3 s each on 4 vCPUs (Intel Xeon), summing to 19 s.", "Its runs, timed or not, include those on the perfect crystal, and any on an element, but not those behind its hull of competing phases."]}}